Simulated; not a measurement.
{"formula": "Mg3InSn4", "space_group": "P4/mmm", "property": "plasma frequency and Fermi velocity", "method": {"name": "r²SCAN", "program": "The DFT code and BoltzTraP2 26.3.1", "known_error": "In our tests on 28 metals, its plasma frequencies missed the measured ones by 13% in the median and were mostly too high, most of all in the magnets Fe and FeSn, at 1.7 and 2.6 times the measured."}, "notes": ["BoltzTraP2 interpolated the bands from 12180 irreducible k-points. The sums over the Fermi surface are at 300 K, without spin–orbit coupling. The plasma frequency is Drude's, unscreened. All electrons are taken to have one mean free path λ, which isn't calculated. Correlations that make electrons heavier are left out.", "The remaining notes are on the crystal's structure and ground state.", "r²SCAN puts grey tin, the reference for Sn, about 0.1 eV per atom too far below white tin, the metal (against the real difference in Mehl et al., arXiv:2010.07168). So a metal's formation energy can be about 0.1 eV too high for each Sn atom, as our fit to measured intermetallics also finds, with a wide scatter. That changes its energy above the hull only where elemental Sn is a competing phase."], "structure": {"cell": {"a": 4.721, "c": 8.755}, "sites": [["Mg", "1a", 0, 0, 0], ["Mg", "1b", 0, 0, 0.5], ["Mg", "1c", 0.5, 0.5, 0], ["In", "1d", 0.5, 0.5, 0.5], ["Sn", "4i", 0, 0.5, 0.2394]], "relaxed_in": "r²SCAN", "starting_structure": "a calculated one from the Alexandria database"}, "values": {"plasma_frequency_eV": 8.02, "rms_fermi_velocity_1e5_m_per_s": 12.0, "resistivity_times_mean_free_path_1e-16_ohm_m2": 9.78, "lowest_plasma_frequency_eV": 6.66, "highest_plasma_frequency_eV": 8.62, "resistivity_times_mean_free_path_along_best_axis_1e-16_ohm_m2": 8.78, "resistivity_times_mean_free_path_along_worst_axis_1e-16_ohm_m2": 12.6}, "ground_state": {"method": "r²SCAN", "program": "dft", "energy_above_hull_meV_per_atom": 127, "magnetic_order": "none"}, "notes_on_the_results": {"notes": ["The plasma frequency is 8.62 eV in the ab plane and 6.66 along c, with a root mean square of 8.02. On their own k-mesh, these sums have 0.42 states per eV and atom at the Fermi level.", "The resistivity times λ is 8.78 × 10⁻¹⁶ Ω m² in the ab plane and 12.6 along c, with a harmonic mean of 9.78."]}, "run_times": {"this_property": ["r²SCAN single point with band energies, 2 runs (8 atoms, 216 k-points): 17 s (bands at 50 k-points) and 22 s (bands at 108 k-points) on 4 vCPUs (AMD EPYC).", "r²SCAN single point with band energies, 16 runs (8 atoms, 216 k-points): from 9 s (bands at 320 k-points) to 45 s (bands at 2,436 k-points) on 16 vCPUs, summing to 6.7 min.", "BoltzTraP2, band interpolation and Boltzmann transport, 5 runs (8 atoms, 6 bands): from 16 s (664 irreducible k-points) to 41 s (1,680 irreducible k-points) on 4 vCPUs (AMD EPYC), summing to 1.9 min.", "BoltzTraP2, band interpolation and Boltzmann transport, 2 runs (8 atoms, 6 bands): 1.8 min (4,575 irreducible k-points) and 16 min (12,180 irreducible k-points) on 32 vCPUs.", "Together these used 11 vCPU-hours."]}}